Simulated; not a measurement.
{"formula": "YZnAl", "space_group": "P6_3/mmc", "property": "Bader charges", "method": {"name": "r²SCAN, with Bader's analysis of the density", "program": "our DFT code", "known_error": "In our tests on over 100 crystals, our DFT code's and VASP's mean charges of an element differed by 0.01 e in the median, and by about 0.3 e at most, in perchlorates, where our DFT code's match a calculation with all the electrons."}, "notes": ["A Bader charge is not an oxidation state: in a salt it's usually smaller, and in an alloy it also counts how the atoms share the space.", "Our own script averages the atoms' charges, and gives any maximum of the density on a bond between two like atoms of a non-metal or metalloid to those atoms.", "Electrons between the atoms, as in an electride, count as an atom's unless the density has a maximum there.", "The remaining notes are on the crystal's structure and ground state.", "A real form can lie above another if it is made at high pressure or temperature. DFT can also misrank two forms, as r²SCAN puts rutile above anatase, and hcp Co above bcc."], "caution": "The crystal's structure or ground state is in some doubt; see the notes after the results.", "structure": {"cell": {"a": 4.435, "c": 7.279}, "sites": [["Y", "2a", 0, 0, 0], ["Zn", "2c", "1/3", "2/3", 0.25], ["Al", "2d", "1/3", "2/3", 0.75]], "relaxed_in": "r²SCAN", "starting_structure": "a calculated one from the Materials Project"}, "values": {"mean_charges_e": {"Y": 1.56, "Zn": -1.52, "Al": -0.04}, "mean_basin_volumes_Å3": {"Y": 16.7, "Zn": 25.3, "Al": 20.0}}, "ground_state": {"method": "r²SCAN", "program": "our DFT code", "energy_above_hull_meV_per_atom": 9, "magnetic_order": "none"}, "notes_on_the_results": {"notes": ["The remaining notes are on the crystal's structure and ground state.", "The crystal lies 9 meV per atom above another structure of this formula, one built by analogy with a form of HoRhAl, in space group Pnma."]}, "run_times": {"this_property": ["Our DFT code, r²SCAN single point with Bader charges (6 atoms, 847 k-points): 10 s on 4 vCPUs (Intel Xeon)."]}}